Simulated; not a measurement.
{"formula": "Bi2Mo3O12", "space_group": "P2_1/c", "property": "doping limits", "method": {"name": "r²SCAN supercells of the charged native defects, at one k-point, corrected for their size, and set against HSE06's band edges", "program": "VASP 6.6.1, with our DFT code for the band edges and the permittivity, and pydefect 0.10.1 for the correction", "known_error": "Where two crystals' limits differed by 0.75 eV or more, the one with the lower value had reached the higher measured carrier density in 26 of 26 p-type pairs, mostly against three oxides, and 36 of 47 n-type ones, and in wide gaps the limits can be too hopeful by 0.7 eV or more."}, "notes": ["The limits are from vacancies of Bi, Mo and O; the vacancy of a whole MoO₄ ion; interstitial Bi, Mo and O; the antisites O on Bi, O on Mo, Bi on O, Mo on O, Mo on Bi and Bi on Mo. Of the sites of O, only three were calculated. Net charges are in brackets, with any spin. With its electrons paired, each is taken at its usual charges, or, if it has none, at growing charges of both signs, up to one that is too great for it, and beyond 4 only as far as its ions' full charges lead. Unpaired electrons are tried where one of those states has a level for them. A listed state needn't be the defect's stable one anywhere in the gap, and at a high charge may include carriers that the host traps beside it. No molecular ion was calculated as an interstitial. The supercell has 136 atoms, and its images lie 12.0 Å apart. There, at one mean-value k-point, away from Γ, VASP relaxed 180 defect structures with PBEsol, and then, with r²SCAN, each defect's best at each charge that it held. A relaxation stops, often at its first step in the second functional, once it is predicted to gain under 4 meV more in the first or 8 meV in the second, and that gain is counted. One that runs out of steps may have up to 50 meV left. The size correction (after Kumagai and Oba) uses a static permittivity of 18 to 37 by axis.", "A limit is the Fermi level at which the first of these native defects costs nothing, and says nothing of whether a dopant dissolves or is shallow.", "The remaining notes are on the crystal's structure and ground state.", "With spin–orbit coupling a gap in r²SCAN is usually too narrow, so it needn't be nearer the real one than the gap without."], "caution": "Some of these results are doubtful; see the notes after them.", "values": {"host_band_gap_eV": 3.68, "p_type_limit_above_valence_band_eV": 1.83, "n_type_limit_below_conduction_band_eV": 0.73, "growth_for_these_limits": "the best for each doping"}, "structure": {"cell": {"a": 7.709, "b": 11.463, "c": 11.951, "beta": 114.61}, "sites": [["Bi", "4e", 0.09, 0.1294, 0.4181], ["Bi", "4e", 0.2634, 0.6329, 0.7562], ["Mo", "4e", 0.0435, 0.6139, 0.4191], ["Mo", "4e", 0.2601, 0.1321, 0.8006], ["Mo", "4e", 0.4241, 0.6501, 0.1073], ["O", "4e", 0.0444, 0.2087, 0.8007], ["O", "4e", 0.0606, 0.0542, 0.2394], ["O", "4e", 0.1276, 0.2108, 0.0783], ["O", "4e", 0.1345, 0.5493, 0.5777], ["O", "4e", 0.1564, 0.0584, 0.6603], ["O", "4e", 0.2219, 0.6962, 0.1489], ["O", "4e", 0.2319, 0.7043, 0.4328], ["O", "4e", 0.2962, 0.5606, 0.9791], ["O", "4e", 0.3035, 0.0289, 0.9111], ["O", "4e", 0.3754, 0.2069, 0.4284], ["O", "4e", 0.4568, 0.0503, 0.2799], ["O", "4e", 0.4881, 0.185, 0.7973]], "relaxed_in": "r²SCAN", "starting_structure": "a calculated one from the Materials Project"}, "ground_state": {"method": "r²SCAN", "program": "our DFT code", "energy_above_hull_meV_per_atom": 0, "magnetic_order": "none"}, "notes_on_the_results": {"notes": ["Aligned by the mean electrostatic potential, HSE06's valence-band top lies 0.47 eV below r²SCAN's, and its conduction-band bottom 0.30 eV above r²SCAN's, whose gap is 2.91 eV with the supercell's settings. These values leave out spin–orbit coupling, which narrows the ground state's gap by 0.17 eV. HSE06 can make a gap this wide too narrow, and both limits too hopeful. In our tests the limits were up to 0.7 eV too hopeful in main-group oxides and nitrides, and the gaps fell shortest in salts, while those of titanates and a tantalate were about right. The chemical potentials are bounded by the crystal's competing phases, calculated in our DFT code with r²SCAN at 0 K, and by O₂ at 1000 K and 1 bar, with free energies from CODATA and the NIST-JANAF tables. Any lower form of its own formula is ignored.", "p-type limit: 1.83 eV, counted from the valence-band top into the gap. With the Fermi level there, interstitial Bi (3+) costs nothing. This is in the growth that favours p-type doping most, with chemical potentials, counted from the elements at 0 K, of −2.17 eV for Bi, −4.98 eV for Mo and −1.10 eV for O, in equilibrium with O₂ gas at 1000 K and 1 bar and solid MoO₃ from the Materials Project.", "In that growth, with the Fermi level at the valence-band top, the formation energies, in the order in which the donors would pin it, are −5.48 eV for interstitial Bi (3+), −7.60 eV for Bi on O (5+), −2.79 eV for interstitial Bi (2+, spin 1/2), −2.77 eV for the O vacancy (2+), −7.95 eV for interstitial Mo (6+), −6.48 eV for interstitial Mo (5+, spin 1/2), −5.17 eV for Bi on O (4+, spin 1/2), −2.49 eV for the MoO₄ vacancy (2+), −9.90 eV for Mo on O (8+), −3.59 eV for Mo on Bi (3+), −8.19 eV for Mo on O (7+, spin 1/2), −5.23 eV for Mo on O (6+), −4.16 eV for Mo on O (5+, spin 3/2), −2.40 eV for Bi on O (3+), −1.20 eV for Mo on Bi (2+, spin 1/2), −0.30 eV for the O vacancy (+, spin 1/2), −0.98 eV for Mo on O (4+, spin 1), 0.09 eV for Bi on O (2+, spin 1/2), 0.86 eV for Mo on O (3+, spin 3/2), 3.41 eV for Mo on O (2+), 7.47 eV for O on Mo (3+, spin 1/2), 3.18 eV for Bi on O (+), 8.03 eV for O on Mo (2+), 5.96 eV for Mo on O (+, spin 1/2) and 7.33 eV for O on Bi (+). For a lower form of Mo on O (6+) there is only a rough estimate from PBEsol, by which it would pin the Fermi level later. Interstitial Bi (3+) has 7 O at 2.25 to 2.62 Å.", "n-type limit: 0.73 eV, counted from the conduction-band bottom into the gap. With the Fermi level there, the Bi vacancy (3−) costs nothing. This is in the growth that favours n-type doping most, with chemical potentials, counted from the elements at 0 K, of −1.36 eV for Bi, −3.55 eV for Mo and −1.59 eV for O, in equilibrium with solid Bi₂Mo₂O₉ from the Materials Project and solid Mo₄O₁₁ from OQMD. The limit depends on how stable solid Mo₄O₁₁ really is, for which only a predicted structure was used.", "In that growth, with the Fermi level at the conduction-band bottom, the formation energies, in the order in which the acceptors would pin it, are −2.19 eV for the Bi vacancy (3−), −1.33 eV for Bi on Mo (3−), −0.69 eV for interstitial O (2−), −1.70 eV for O on Bi (5−), −1.71 eV for the Mo vacancy (6−), −0.21 eV for O on Bi (4−, spin 1/2), 0.11 eV for the Mo vacancy (5−, spin 1/2), 0.36 eV for O on Mo (7−, spin 1/2), 1.56 eV for O on Mo (6−), 0.55 eV for Bi on Mo (2−, spin 1/2), 0.90 eV for O on Bi (3−), 2.77 eV for O on Mo (5−, spin 1/2), 2.76 eV for O on Mo (4−), 3.70 eV for O on Mo (3−, spin 1/2), 1.24 eV for interstitial O (−, spin 1/2), 2.68 eV for O on Bi (2−, spin 1/2), 5.06 eV for Bi on O (3−), 2.28 eV for Bi on Mo (−), 4.73 eV for Bi on O (2−, spin 1/2), 5.92 eV for O on Mo (2−), 6.50 eV for Mo on O (2−), 4.20 eV for Bi on O (−), 5.04 eV for O on Bi (−) and 7.01 eV for Mo on O (−, spin 1/2). Where a defect costs more at a greater charge, by these energies it never takes that charge with the Fermi level in the gap. For a lower form of O on Mo (6−) there is only a rough estimate from PBEsol, by which it would pin the Fermi level later. Around the Bi vacancy (3−), its 6 nearest O (at first 2.23 to 2.61 Å away) move by up to 0.3 Å outwards.", "Interstitial Bi (5+), interstitial Bi (4+), O on Bi (3+), O on Bi (2+), O on Mo (4+) and O on Mo (+) are left out, since each doesn't hold that charge here, and takes electrons from the valence band or from distant atoms. O on Mo (8−), Mo on O (4−) and Mo on O (3−) are left out, since each doesn't hold that charge here, and gives electrons to the conduction band or to distant atoms. Whether a defect holds a charge was tested only in PBEsol or r²SCAN, so a state that is left out might be held with the Fermi level between r²SCAN's band edge and HSE06's. A hole or an electron in a wide orbital that is made of a band's own states is taken to move with that band's edge from r²SCAN to HSE06. The formation energies above include that change, which is 0.94 eV for O on Bi (+), 0.60 eV for Bi on O (3−) and 0.30 eV for Bi on O (2−, spin 1/2).", "Another form of this crystal is 1 meV per atom lower, so this one may be unstable to a distortion that this supercell can't hold.", "The remaining notes are on the crystal's structure and ground state.", "The ground state's band edges weren't searched for again with spin–orbit coupling, so its gap with that may be too wide.", "Without spin–orbit coupling, a wide gap in r²SCAN of an oxide of Bi is typically within about 10% of the measured edge of absorption."]}, "run_times": {"this_property": ["Our DFT code, r²SCAN single point (68 atoms, 12 k-points): 19 s on 16 vCPUs (AMD EPYC).", "Our DFT code, HSE06 single point with band energies (68 atoms, 6 k-points, bands at 3 k-points): 7.0 min on 32 vCPUs (AMD EPYC).", "Our DFT code, r²SCAN single point with band energies (68 atoms, 24 k-points, bands at 4 k-points): 31 s on 16 vCPUs (AMD EPYC).", "Our DFT code, r²SCAN DFPT Γ-point phonons, permittivity and Born charges with their ground state (68 atoms, 20 k-points, further k-points of its own for the field's response): 13 min on 16 vCPUs (AMD EPYC).", "pydefect, finite-size charge corrections, 233 runs: 2 to 5 s each on 4 vCPUs, summing to 10 min.", "Its runs, timed or not, include those on the perfect crystal, and any on an element, but not those behind its hull of competing phases."]}}